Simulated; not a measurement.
{"property": "migration barrier of a dopant or an impurity", "host": "YOF", "host_structure": "rhombohedral", "guest": "Ar", "defect": "interstitial Ar", "charge": 0, "unpaired_electrons": 0, "choice_of_charge": "Only this charge was tried. It needn't be the stable one at a given Fermi level.", "definition": "The highest point of the lowest path that was found on which the guest can travel without end in at least one direction, counted from the defect's lowest form (a form is a relaxed local minimum), at a fixed charge and spin. As for diffusion in equilibrium, the path needn't pass through that form, though a guest that starts there has to get out of it first. The guest may take a host atom's site while that atom stays beside it (within 3.3 Å for the lowest form, unless the path has a lower one, and about 4.7 Å on the way, or 0.3 Å more in the larger cell). It leaves out the energy to form the defect, and any trapping at others.", "method": "Plane-wave PAW DFT in our DFT code, on the host's r²SCAN lattice, with the supercell fixed and all atoms free. Forms were relaxed from many starts and joined by climbing-image elastic bands, in r²SCAN at 420 eV, in 96 sites with one mean-value k-point. The search then went on from its low forms and hops in 288 sites with the Γ point. In all it took 64 relaxations and 27 bands in r²SCAN. r²SCAN's barrier is from single points on the deciding structures, at 520 eV with one mean-value k-point. HSE06's adds to each of those the change from r²SCAN to HSE06 in the 96-site cell, where both relaxed the forms and the bands. HSE06 had no search of its own. The barrier has no spin polarisation. Single points at 420 eV, with the searches' k-points, then tested the lowest form and the highest saddle against r²SCAN's triplet and, if that lay under 2.5 eV above, against a start with opposite spins. Warnings about magnetism can come from those. There is no zero-point, thermal, spin–orbit or added dispersion term.", "known_errors": "Against measured barriers of interstitials, r²SCAN missed 13 in covalent semiconductors, mostly silicon, by 0.11 eV on average (at worst 0.75 too low); 5 of H, Li and He in TiO₂, SnO₂ and In₂O₃ by 0.42 eV on average (at worst 1.15 too low); and 10 loosely measured ones, most in nitrides, by 0.43 eV on average (at worst 1.15 too low). HSE06 did about as well. None was of a halogen or in HfO₂, ZrO₂ or Al₂O₃, and a measured barrier can include trapping or be along a harder direction. The search can miss a lower form or path. A second one, with other random starts and twice the effort, moved 3 of 97 barriers by over 0.1 eV. VASP, on the same structures, came within 0.02 eV of 18 r²SCAN barriers of closed-shell defects in hosts with a gap, on average, and 0.11 at worst.", "migration_barrier_eV": {"r2SCAN": 0.88, "HSE06": 0.84}, "r2SCAN_barrier_is_for_travel": "within the (0 0 1) plane", "directions": {"about": "These are r²SCAN's as relaxed, and those by extent count from form A. Directions and planes are in the conventional cell, and stand for their equivalents, which together may span more dimensions than one path does. All but the lowest had a lighter search, and so are upper bounds.", "r2SCAN_barriers_by_extent_of_travel_eV": {"within the (0 0 1) plane": 0.88, "in all three dimensions": 2.54}}, "path": {"about": "Structures and energies here are r²SCAN's as relaxed, before the final single points, and energies count from form A. A letter stands for all of a form's copies by symmetry, and a hop may be taken either way. Up to five of the lowest forms are listed, with those on the path. Other atoms than those named may lie well off their sites.", "forms": {"A": {"r2SCAN_energy_eV": 0.0, "is": "Ar between the sites. Nearest to the guest are 6 F at 2.46 to 2.47 Å, 2 O at 2.48 Å and 6 Y at 2.89 Å."}, "B": {"r2SCAN_energy_eV": 0.36, "is": "Ar on a site of F, with a displaced F atom 2.7 Å from it. Nearest to the guest are 4 F at 2.56 to 2.72 Å, 4 Y at 2.64 to 2.70 Å and 3 O at 2.82 Å."}, "C": {"r2SCAN_energy_eV": 0.9, "is": "Ar between the sites. Nearest to the guest are 6 O at 2.50 Å, 2 F at 2.55 Å and 6 Y at 2.71 Å."}, "D": {"r2SCAN_energy_eV": 1.0, "is": "Ar on a site of F, with a displaced F atom 2.6 Å from it. Nearest to the guest are 4 F at 2.55 to 2.62 Å, 4 Y at 2.64 to 2.72 Å and 3 O at 2.74 to 2.86 Å."}}, "hops": [{"hop": 1, "between": ["A", "B"], "largest_moves": "F by 2.5 Å and Ar by 2.3 Å", "r2SCAN_energies_along_it_eV": [0.0, 0.21, 0.61, 0.83, 0.88, 0.84, 0.7, 0.44, 0.36], "is_the_highest": true}], "a_sequence_of_hops_that_repeats": [1, 1], "at_the_highest_saddle": "Nearest to the guest are 2 F at 2.38 Å, 1 O at 2.52 Å, 3 Y at 2.64 to 2.65 Å, 3 F at 2.68 to 2.79 Å and 1 O at 2.81 Å."}, "r2SCAN_as_relaxed_by_sites_in_the_supercell_eV": {"96": 0.76, "288": 0.88, "96, for the larger cell's form and saddle": 0.76}, "structures": {"about": "The cells are the host's r²SCAN ones. The atoms are those within 4.5 Å of the guest, in Å from it, as r²SCAN relaxed them. The saddle needn't lie beside the lowest form.", "space_group": "R-3m (166)", "conventional_cell_ang": [[3.796, 0.0, 0.0], [-1.898, 3.288, 0.0], [0.0, 0.0, 18.905]], "supercell_ang": [[15.185, 0.0, 0.0], [7.593, 13.151, 0.0], [0.0, 0.0, 18.905]], "lowest_form": ["Ar 0.00 0.00 0.00", "F 2.03 1.17 -0.75", "F 2.03 -1.17 0.75", "F 0.00 2.35 0.74", "F 0.00 -2.35 -0.75", "F -2.03 1.17 -0.75", "F -2.04 -1.17 0.74", "O 0.00 0.00 -2.48", "O 0.00 0.00 2.48", "Y 1.94 1.12 1.83", "Y 1.94 -1.12 -1.83", "Y 0.00 -2.24 1.83", "Y 0.00 2.24 -1.83", "Y -1.94 1.12 1.83", "Y -1.94 -1.12 -1.83", "F 3.81 2.20 0.73", "F 3.81 -2.20 -0.73", "F 0.00 4.40 -0.73", "F 0.00 -4.40 0.73", "F -3.82 2.20 0.73", "F -3.82 -2.20 -0.73", "O 3.81 0.01 2.34", "O 3.81 -0.01 -2.34", "O 1.91 3.29 2.34", "O 1.89 -3.31 2.34", "O 1.89 3.31 -2.34", "O -1.92 3.29 2.33", "O 1.92 -3.30 -2.34", "O -1.90 -3.31 2.34", "O -1.92 -3.30 -2.34", "O -1.90 3.31 -2.34", "O -3.81 0.01 2.34", "O -3.81 -0.01 -2.34"], "highest_saddle": ["Ar 0.00 0.00 0.00", "F -1.20 -1.67 1.21", "F 0.85 1.87 1.20", "O 1.02 -0.59 -2.23", "Y -1.13 0.65 2.30", "Y -1.13 -1.67 -1.73", "Y 0.88 1.81 -1.73", "F -1.06 0.61 -2.38", "F 0.71 -2.66 -0.44", "F 2.67 0.71 -0.44", "O 0.81 -0.47 2.66", "F -2.56 1.48 0.70", "F 2.66 -1.54 0.92", "Y 0.78 -2.68 2.04", "Y 2.71 0.66 2.04", "Y 2.77 -1.60 -1.53", "O -3.09 -0.56 -2.03", "O -1.06 2.96 -2.03", "Y -2.96 1.71 -1.58", "F -2.91 -2.70 -0.45", "F 0.88 3.88 -0.45", "O -1.13 2.84 2.67", "O -3.02 -0.44 2.67", "O 0.89 1.79 -3.88", "O -1.10 -1.66 -3.88", "Y 0.86 -0.49 -4.37"]}, "warnings_in_any_run_including_those_set_aside": {"cutoff_below_recommended": "The cutoff of 420 eV is below the recommended 510 eV.", "neb_end_point": "The last end point is at least 0.957 eV higher than another geometry on the same side of the energy maximum, so the barrier from this end point is underestimated.", "lost_moment": "An atom or the cell lost its initial magnetic moment."}, "run_times": ["a first look at one charge, with several r²SCAN relaxations side by side, in our DFT code (97 atoms): 263 s on 16 vCPUs (AMD EPYC).", "a stretch of the search, which is many r²SCAN relaxations and elastic bands, in our DFT code, 2 runs (97 to 289 atoms): 1,868 to 4,957 s each on 16 vCPUs (AMD EPYC).", "r²SCAN single point, in our DFT code, 2 runs (97 atoms): 29 to 30 s each on 16 vCPUs (AMD EPYC).", "r²SCAN single point, at the higher cutoff and on the finer mesh, in our DFT code, 2 runs (289 atoms): 108 to 123 s each on 16 vCPUs (AMD EPYC).", "relaxations in r²SCAN and then in HSE06, in our DFT code (97 atoms): 96 s on 16 vCPUs (AMD EPYC).", "elastic bands in r²SCAN and then in HSE06, with their ends' relaxations, in our DFT code (97 atoms): 611 s on 16 vCPUs (AMD EPYC).", "HSE06 single point, in our DFT code (97 atoms): 118 s on 16 vCPUs (AMD EPYC).", "r²SCAN single points that test a closed shell against spin-polarised states, in our DFT code, 3 runs (97 to 289 atoms): 79 to 349 s each on 16 vCPUs (AMD EPYC)."]}